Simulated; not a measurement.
{"formula": "EuVSiO5", "space_group": "P-1", "property": "relaxed structure and formation energy", "method": {"name": "r²SCAN+U (U = 1 eV on V)", "program": "dft", "known_error": "On oxides and halides with a U in our tests, it missed measured formation enthalpies by 0.03 eV per atom and volumes by 1% on average. Its competing phases and elements may have used any of our builds. Put on one zero, their energies agreed within 0.13 meV per atom in nine of ten, but about one magnetic run in fifty ended in another state."}, "notes": ["A learned potential took the relaxation's first steps, and DFT finished it. No distortion of lower symmetry was looked for, except any that an order of spins or orbitals brings, so the crystal may be unstable against one.", "The hull is built from a list of measured and predicted phases of these elements, in the same method. Most of those were relaxed by a learned potential and then loosely by DFT, which in a few left the potential's cell as it was.", "The energies of the metals with a U, and of O₂, F₂ and Cl₂, each have a shift that is fitted to measured formation enthalpies.", "A label such as V1 counts that element's sites, in the structure's order.", "r²SCAN can make the volume of a compound of divalent Eu 5% too small. It also binds trivalent Eu too weakly, by about 0.6 eV for each Eu atom beyond its usual error, in our test against measurement.", "r²SCAN+U can choose the wrong magnetic order, or give one to a crystal that really has none.", "With a U, an order of the d orbitals can distort a crystal far more than it really does."], "caution": "Some of these results are doubtful; see the notes after them.", "structure": {"cell": {"a": 5.475, "b": 5.575, "c": 6.955, "alpha": 104.72, "beta": 101.86, "gamma": 106.74}, "sites": [["Eu", "2i", 0.3424, 0.6794, 0.2296], ["V", "1a", 0, 0, 0], ["V", "1b", 0, 0, 0.5], ["Si", "2i", 0.3125, 0.6762, 0.7424], ["O", "2i", 0.0644, 0.933, 0.2409], ["O", "2i", 0.0931, 0.6775, 0.872], ["O", "2i", 0.2556, 0.377, 0.5921], ["O", "2i", 0.3145, 0.8742, 0.6054], ["O", "2i", 0.4003, 0.2455, 0.0805]], "relaxed_in": "r²SCAN+U (U = 1 eV on V)", "before_relaxation": {"source": "a guess, made by putting other elements into another crystal's structure, and relaxing or resizing it with learned potentials", "space_group": "C2/c", "cell": {"a": 6.632, "b": 8.813, "c": 6.986, "beta": 113.21}, "sites": [["Eu", "4e", 0, 0.3315, 0.25], ["V", "4a", 0, 0, 0], ["Si", "4e", 0, 0.6824, 0.25], ["O", "4e", 0, 0.0619, 0.25], ["O", "8f", 0.1039, 0.214, 0.6164], ["O", "8f", 0.1817, 0.431, 0.9131]]}}, "values": {"formation_energy_eV_per_atom": -3.11, "energy_above_hull_meV_per_atom": 0, "band_gap_eV": 0.0, "states_at_fermi_level_per_eV_per_atom": 0.59, "unenhanced_sommerfeld_coefficient_mJ_per_K2_per_mol_of_atoms": 1.39, "density_g_per_cm3": 5.51, "volume_Å3_per_atom": 11.72, "magnetic_order": "antiferromagnetic", "kind_of_order_is_decided_in_this_method": false, "net_moment_μB_per_formula_unit": 0.0, "dimensions_of_bonding": 3, "is_polar": false, "nearest_neighbours_Å": {"Si–O": 1.63, "V–O": 1.79, "Eu–O": 2.36}, "neighbours": {"Eu": "8 O at 2.36 to 2.86 Å [1 more O at 3.41 Å]", "V1": "6 O (2 at 1.79, 2 at 2.05 and 2 at 2.09 Å, the nearest two 180° apart) [VO₆ octahedron, uneven bonds]", "V2": "6 O (2 at 1.87, 2 at 2.01 and 2 at 2.11 Å) [VO₆ octahedron, uneven bonds]", "Si": "4 O (2 at 1.63, 1 at 1.64 and 1 at 1.65 Å) [SiO₄ tetrahedron, angles 104 to 114°]", "O1": "2 V at 1.79 and 1.87 Å (143° apart) and 1 Eu at 2.36 Å", "O2 and O4": "1 Si at 1.63 to 1.64 Å, 1 V at 2.05 to 2.11 Å (Si–O–V 125 to 126°) and 2 Eu at 2.45 to 2.62 Å", "O3": "1 Si at 1.63 Å, 1 V at 2.01 Å (Si–O–V 142°) and 1 Eu at 2.44 Å", "O5": "1 Si at 1.65 Å, 1 V at 2.09 Å (Si–O–V 139°) and 2 Eu at 2.52 and 2.86 Å"}, "shortest_distances_of_other_pairs_Å": {"Eu–Si": 3.12, "V–Si": 3.28, "Eu–V": 3.38, "V–V": 3.48, "Si–Si": 3.87, "Eu–Eu": 3.97}, "lowest_mixture_of_other_formulas": [{"formula": "Eu5Si3O13", "space_group": "P6_3/m", "share_of_atoms": 0.438, "formation_energy_eV_per_atom": -3.379, "structure_is_from": "the Materials Project"}, {"formula": "V2SiO5", "space_group": "Fddd", "share_of_atoms": 0.333, "formation_energy_eV_per_atom": -2.754, "structure_is_from": "Alexandria"}, {"formula": "EuV2O5", "space_group": "Pbam", "share_of_atoms": 0.167, "formation_energy_eV_per_atom": -2.852, "structure_is_by_analogy": true}, {"formula": "SiO2", "space_group": "P3_221", "share_of_atoms": 0.062, "formation_energy_eV_per_atom": -3.12, "structure_is_from": "the Materials Project"}], "energy_above_that_mixture_meV_per_atom": -44}, "notes_on_the_results": {"notes": ["The states at the Fermi level are averaged over about 0.1 eV. Its bands overlap so little that this average may be what gives it most of them, so they and the Sommerfeld coefficient are only rough.", "The crystal's relaxation began in space group C2/c with 16 atoms in the primitive cell, and didn't keep that symmetry.", "Through its 8 O, Eu shares edges with 3 Eu, 4 V and 2 Si, and corners with 1 V and 3 Si. Through its 6 O, V1 shares edges with 4 Eu, and corners with 2 Eu, 2 V (V–O–V 143°) and 4 Si. Through its 6 O, V2 shares edges with 4 Eu, and corners with 2 V (V–O–V 143°) and 4 Si. Through its 4 O, Si shares edges with 2 Eu, and corners with 3 Eu and 4 V.", "The formation energy is relative to distorted bcc Eu (antiferromagnetic in r²SCAN), V's fitted energy, diamond Si and O₂'s fitted energy.", "Another structure of this formula, one built by analogy with a form of CaVSiO₅, in space group C2/c, lies 1 meV per atom above the crystal, which counts as a tie, and has nearly the same volume.", "Its Eu has a moment of about 6 μB, which marks it as trivalent, or nearly so. The real trivalent ion has no moment in its ground state, since its orbital moment, which is left out here, cancels its spin. r²SCAN+U also puts its one empty majority-spin 4f level at or just above the Fermi level, which closes any real gap or makes it far too narrow.", "The magnetic order is undecided, since the lowest states are too close to rank with confidence.", "Occupations of the d shells' natural orbitals, out of 1 for each spin, with U = 1 eV on V: V1, majority 0.99, 0.49, 0.33, 0.24, 0.22 and minority 0.29, 0.21, 0.16, 0.14, 0.07; V2, majority 0.98, 0.82, 0.29, 0.21, 0.17 and minority 0.25, 0.19, 0.12, 0.09, 0.07.", "The electrons with a U may settle in several states, and this is the lowest that a search found in this cell. The orbitals with a U have less symmetry than the starting structure, and the atoms were free to follow.", "Any gap is under 0.05 eV, as the valence and conduction bands touch or nearly do. They are at most 0.04 eV apart. r²SCAN puts europium's filled 4f states too high, which often closes a gap. In that functional the crystal's electrons nearly fill whole bands, so the real one may well be a semiconductor."]}, "run_times": {"relaxation_and_ground_state": ["The learned potential PET-OMat, first guess at the structure, which DFT may not use (16 atoms): 12 s on 4 vCPUs (Intel Xeon).", "r²SCAN+U single point (16 atoms, 48 k-points, spin-polarised): 1.8 min on 4 vCPUs (Intel Xeon).", "r²SCAN+U search for the lowest filling of the orbitals, 3 runs (spin-polarised, light settings): from 2.9 min (16 atoms, 18 k-points) to 13 min (32 atoms, 8 k-points) on 4 vCPUs (Intel Xeon), summing to 23 min.", "r²SCAN+U single point (16 atoms, 48 k-points, spin-polarised): 48 s on 4 vCPUs (Intel Xeon).", "r²SCAN+U single point, 27 runs (spin-polarised): from 7 s (32 atoms, 18 k-points, light settings) to 3.2 min (32 atoms, 252 k-points) on 16 vCPUs, summing to 18 min.", "r²SCAN+U relaxation, 9 runs (spin-polarised): from 55 s (16 atoms, 245 k-points, 4 steps) to 4.7 min (16 atoms, 245 k-points, 7 steps) on 16 vCPUs (Intel Xeon), summing to 22 min.", "r²SCAN+U single point with band energies (32 atoms, 252 k-points, bands at 323 k-points, spin-polarised): 4.6 min on 16 vCPUs (Intel Xeon).", "Together these used 14 vCPU-hours."]}}